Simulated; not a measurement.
{"step": "SiHOC(CH3)(CHC(CH3)(O))* → SiOC(CH3)(CHC(CH3)(O))* + H*", "face": "Pt(111)", "about": "Part of a network of reactions for the thermal atomic layer deposition of Pt on itself. The slab was cut from the crystal at rev-vdW-DF2's lattice (a = 3.954 Å), and is 6.8 Å thick, with its lowest 50% of atoms held. In rev-vdW-DF2's tests of this slab with Cl, CO and an adatom, a finer k-mesh than the energies' moved an energy of adsorption by up to 0.02 eV (1.5%), a wider cell (where the site was the same) by 0.03 eV (1.7%), and more held layers by 0.04 eV (2.7%), where the percentages are of those energies' mean size.", "method": "Plane-wave PAW DFT in our DFT code. rev-vdW-DF2 made the structures and vibrations, from starts that learned potentials proposed, and r²SCAN+rVV10, optB88-vdW and RPBE are single points on those structures. optB88-vdW is close kin to rev-vdW-DF2, so their agreement shows little, and RPBE has no dispersion, so it binds large fragments too weakly. A star marks what is adsorbed. Each fragment is alone in its cell on a clean face, where a film that grows is crowded and rough. Energies are electronic, with no zero-point energy unless they say so. The slab is Pt76, with its lowest 38 atoms held, in a cell of 1.29 nm² by 25 Å, with a dipole correction. Its k-mesh is 2×2 shifted for structures and 3×3 shifted for energies, which are extrapolated from a Gaussian smearing of 0.2 eV. Each energy had a search for lower electronic states. rev-vdW-DF2's also tested for a magnet, and the other methods have spin only where it found one. Wavenumbers are with the slab held still, so by the reduced mass the stretch of a bond to one of its atoms is too low, by up to about half where that atom is much the lighter. Reactants and products are each at their lowest found, and apart, from runs that aren't among those timed here. Atoms count as bonded within 1.22 times the sum of their covalent radii plus 0.1 Å, and hollows of different stacking aren't told apart.", "search": "The learned potential PET-MAD began 18 scans and 40 guesses with the bonds half made, and refined the lowest, which it also tried at 24 other places. Another learned potential climbed from 32 copies of the lowest tops. DFT tried 3 of the lowest paths, and a lower one may exist. Moves between sites and conformers are taken to be faster than the step. One calculator jumped between all these structures, which is the likely cause of any warning on its trajectory's energy.", "known_errors": ["Against 15 barriers of small molecules on Ru, Rh, Ir and NiAl, derived from measurements (three are those of functionals that match molecular beams, one of them RPBE), the mean absolute error was 0.41 eV (46% of the mean size) in rev-vdW-DF2, 0.50 (55%) in r²SCAN+rVV10, 0.35 (39%) in optB88-vdW and 0.16 (18%) in RPBE. On average rev-vdW-DF2 put the 7 from the gas 0.56 eV (77%) too low, the 5 splittings on the surface 0.29 eV (31%) too low and the 3 recombinations 0.28 eV (22%) too high. In rev-vdW-DF2, 29 differences between them of over 0.2 eV (0.87 on average) were 58% off, and 86% had the right sign. So rev-vdW-DF2 missed our pass mark (0.2 eV and 25%, with differences under 50% off and 85% right in sign). RPBE met it. Trends between faces are barely tested. No measured case had a halogen, a precursor or a large ligand, or was on Mo or a silicide.", "A random 162 steps were searched again on PET-MAD alone, about three times as hard and from another seed. In rev-vdW-DF2 its top was over 0.1 eV lower (about 14% of a typical barrier) in 24, and that much higher in 11. Only 10 of the lower ones were converged saddles that lead to the products, and those were at most 0.5 eV lower.", "As a test of the program alone, VASP made r²SCAN+rVV10 single points on the same structures for 1099 steps of smaller fragments without spin. Its barriers differed from our DFT code's by a mean 0.004 eV (0.6% of their mean size), and by at most 0.03."], "outcome": "The top is a saddle that was converged on DFT's forces, with a negative curvature along its mode. DFT relaxations from its two sides gave the structures before and after it. Those could stop at 0.05 eV/Å, so either may be a shelf and no true minimum.", "top_above_the_reactants_eV": {"rev-vdW-DF2": 0.44, "r²SCAN+rVV10": 0.39, "optB88-vdW": 0.5, "RPBE": 0.46, "range": "0.11 eV, 25% of their mean size (0.11 eV without RPBE)"}, "reaction_energy_eV": {"rev-vdW-DF2": 0.01, "r²SCAN+rVV10": -0.1, "optB88-vdW": 0.12, "RPBE": 0.08, "range": "0.22 eV, of values near zero (0.22 eV without RPBE)", "signs": "differ"}, "rates": {"about": "By transition-state theory, at kT/h over the highest in free energy of the top and the two sides, with no tunnelling, diffusion or count of equivalent paths. Where two fragments meet, a constant is per site, and is to be multiplied by both coverages. The adsorbate's atoms vibrate harmonically on a rigid slab, with imaginary modes and those under 50 cm⁻¹ raised to that, which understates the entropy of what is loosely bound.", "°C": [200, 300, 400], "forward": {"rev-vdW-DF2_zero_point_change_to_the_top_eV": -0.09, "rev-vdW-DF2_prefactor_over_the_top_at_300_°C_per_s": "8.5e+12", "log10_rate_constant_per_s": {"rev-vdW-DF2": [9.2, 9.9, 10.4], "r²SCAN+rVV10": [9.7, 10.3, 10.7], "optB88-vdW": [8.5, 9.4, 9.9], "RPBE": [8.9, 9.7, 10.2], "range": [1.2, 0.9, 0.8], "range_without_RPBE": [1.2, 0.9, 0.8]}}, "backward": {"rev-vdW-DF2_zero_point_change_to_the_top_eV": 0.0, "rev-vdW-DF2_prefactor_over_the_top_at_300_°C_per_s": "7.5e+12", "log10_rate_constant_per_s": {"rev-vdW-DF2": [8.4, 9.2, 9.8], "r²SCAN+rVV10": [7.6, 8.6, 9.2], "optB88-vdW": [8.8, 9.6, 10.1], "RPBE": [8.9, 9.6, 10.1], "range": [1.3, 1.0, 0.9], "range_without_RPBE": [1.2, 1.0, 0.9]}}}, "in_rev-vdW-DF2": {"apart": {"SiHOC(CH3)(CHC(CH3)(O))*": "O to 1 Pt; C to 1 Pt (×2); Si to 3 Pt", "SiOC(CH3)(CHC(CH3)(O))*": "O to 1 Pt; C to 1 Pt (×2); Si to 3 Pt", "H*": "H to 3 Pt"}, "along_the_path": {"before": {"eV_against_the_top_on_the_structures_mesh": -0.43, "parting_Si15–H16_Å": 1.49, "bonded": "O to 1 Pt; C to 1 Pt (×2); Si to 3 Pt"}, "top": {"eV_against_the_top_on_the_structures_mesh": 0.0, "parting_Si15–H16_Å": 1.64, "bonded": "O to 1 Pt; C to 1 Pt (×2); Si to 3 Pt; H to 1 Pt"}, "after": {"eV_against_the_top_on_the_structures_mesh": -0.25, "parting_Si15–H16_Å": 2.94, "bonded": "O to 1 Pt; C to 1 Pt (×2); Si to 4 Pt; H to 1 Pt"}}, "at_the_top": {"bonds_to_the_slab_Å": {"O6–Pt(s)": [2.19], "C7–Pt(s)": [2.15], "C9–Pt(s)": [2.12], "Si15–Pt(s)": [2.26, 2.27, 2.53], "H16–Pt(s)": [1.9]}, "own_bonds_Å": {"C1–C5": 1.5, "C5–O6": 1.26, "C5–C7": 1.47, "C7–C9": 1.53, "C9–C10": 1.52, "C9–O14": 1.46, "O14–Si15": 1.66, "Si15–H16": 1.64}, "bader_charge_e": 1.06, "bader_charges_e": {"C1": 0.01, "C5": 0.83, "O6": -1.05, "C7": -0.06, "C9": 0.38, "C10": 0.04, "O14": -1.28, "Si15": 2.37}, "work_function_eV": {"clean": 5.95, "with_it": 4.92}, "d_band_centre_of_the_bonded_atoms_when_clean_eV": -2.18, "largest_move_of_a_slab_atom_Å": 0.22, "wavenumbers_cm-1": "321i 47 94 110 118 135 198 213 238 266 275 298 305 348 419 441 486 498 552 587 613 742 808 851 907 945 971 985 1025 1053 1123 1167 1302 1334 1348 1392 1415 1417 1422 1479 1479 2912 2936 3002 3009 3009 3055 3056", "structure_Å": "C1 0.00 0.00 3.60; H2 0.04 1.10 3.61; H3 -1.02 -0.35 3.37; H4 0.26 -0.38 4.60; C5 0.97 -0.55 2.60; O6 1.90 0.20 2.19; C7 0.84 -1.96 2.20; H8 0.01 -2.48 2.71; C9 2.11 -2.82 2.24; C10 3.27 -2.34 3.09; H11 3.63 -1.35 2.79; H12 4.10 -3.06 3.01; H13 2.95 -2.31 4.15; O14 1.76 -4.14 2.76; Si15 1.53 -5.29 1.58; H16 0.92 -6.75 2.01; Pt(s) 2.37 0.02 0.06; Pt(s) 0.12 -1.67 0.19; Pt(s) 2.67 -2.81 0.20; Pt(s) 0.26 -4.41 -0.08; Pt(s) 3.13 -5.59 0.02; Pt(s) 0.73 -7.25 0.19"}}, "run_times": ["a search for a fragment's poses with the learned potential PET-MAD (92 atoms): 735 s on 16 vCPUs (Intel Xeon).", "a search for a step's saddles with the learned potential PET-MAD (92 atoms): 791 s on 16 vCPUs (AMD EPYC).", "rev-vdW-DF2 search for a saddle and its ends in our DFT code, with the learned potential PET-MAD choosing the steps, 2 runs (92 atoms): 740 to 1,253 s each on 16 vCPUs (AMD EPYC, Intel Xeon).", "rev-vdW-DF2 relaxation of a slab in our DFT code (76 atoms): 85 s on 16 vCPUs (Intel Xeon).", "rev-vdW-DF2 single point on a slab in our DFT code, with a search for lower electronic states, 3 runs (76 to 92 atoms): 26 to 757 s each on 16 vCPUs (AMD EPYC).", "r²SCAN+rVV10 single point on a slab in our DFT code, with a search for lower electronic states, 2 runs (76 to 92 atoms): 201 to 333 s each on 16 vCPUs (AMD EPYC).", "optB88-vdW single point on a slab in our DFT code, with a search for lower electronic states, 2 runs (76 to 92 atoms): 106 to 123 s each on 16 vCPUs (AMD EPYC).", "RPBE single point on a slab in our DFT code, with a search for lower electronic states, 2 runs (76 to 92 atoms): 70 to 88 s each on 16 vCPUs (AMD EPYC, Intel Xeon).", "searches for saddles and their ends with a learned potential, and not DFT (92 atoms): 27 s on one shared H100.", "rev-vdW-DF2 force constants of an adsorbate by finite differences in our DFT code, 3 runs (92 atoms): 886 to 1,171 s each on 16 vCPUs (AMD EPYC, Intel Xeon)."]}